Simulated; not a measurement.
{"formula": "Ba2Ca(BO3)2", "space_group": "C2/m", "property": "point defect", "of": {"defect": "Ba on Ca's site"}, "method": {"name": "DD-RSH-CAM supercell at one k-point, with the atoms held where r²SCAN left them after a search in PBEsol, and corrected for its size", "program": "VASP 6.6.1, with our DFT code for the band gap and the permittivities, and pydefect 0.10.1 for the correction", "known_error": "This sort of defect wasn't checked systematically, but donors' levels deeper than 0.1 eV were 0.4 eV from measured ones on average, and anion vacancies' 0.2 eV."}, "notes": ["Charges from +2 to −2 were calculated, in a supercell of 66 atoms whose images lie 9.7 Å apart. There, at one mean-value k-point, away from Γ, VASP relaxed 16 defect structures with PBEsol, and then, with r²SCAN, the best at each charge that the defect held. A relaxation stops, often at its first step in the second functional, once it is predicted to gain under 4 meV more in the first or 8 meV in the second, and that gain is counted. One that runs out of steps may have up to 50 meV left. The size correction (after Kumagai and Oba) uses a static permittivity of 10.9 to 13.0 by axis.", "VASP then ran DD-RSH-CAM on four of the defect's structures and on the perfect cell, with the atoms held. Those are the states that were stable in r²SCAN or might become so, and the hybrid hasn't tested any other charge. The valence-band top is the perfect cell's highest level, moved by r²SCAN's step from its k-point to the true top, and the gap of 7.8 eV is DD-RSH-CAM's by our DFT code. DD-RSH-CAM's share of exact exchange falls from 100% at short range to 31% at long range, which is the inverse of the crystal's electronic permittivity, and is half way between at 0.3 Å.", "An electron that might trap itself beside it wasn't sought. This Ba has its usual valence at a charge of 0, so at −2 the last electrons may be trapped on the host's atoms beside it. Only the nearest neighbours are listed, so longer bonds may be left out.", "In our tests on nine oxides of Zn, Cd or main-group metals, DD-RSH-CAM's gap was always wider than the measured one, by 0.7 eV on average. So this gap may be too wide, and levels may lie nearer one edge or both than is given.", "The remaining notes are on the crystal's structure and ground state.", "The gap in r²SCAN is typically 20 to 30% too narrow, by our tests."], "caution": "Some of these results are doubtful; see the notes after them.", "structure": {"cell": {"a": 9.674, "b": 5.446, "c": 6.64, "beta": 119.52}, "sites": [["Ba", "4i", 0.2115, 0, 0.6843], ["Ca", "2a", 0, 0, 0], ["B", "4i", 0.4371, 0, 0.2449], ["O", "4i", 0.2771, 0, 0.1763], ["O", "8j", 0.0176, 0.2805, 0.2733]], "relaxed_in": "r²SCAN", "starting_structure": "a measured one from the Crystallography Open Database"}, "values": {"host_band_gap_eV": 7.82, "stable_charges": null, "transition_levels": [{"charges": "+1/0", "above_valence_band_eV": null, "below_conduction_band_eV": null}, {"charges": "0/-1", "above_valence_band_eV": 6.93, "below_conduction_band_eV": 0.88}, {"charges": "-1/-2", "above_valence_band_eV": 7.49, "below_conduction_band_eV": 0.32}]}, "ground_state": {"method": "r²SCAN", "program": "our DFT code", "energy_above_hull_meV_per_atom": 0, "magnetic_order": "none"}, "notes_on_the_results": {"notes": ["The study in r²SCAN has these doubts. A hole traps itself beside it by 0.70 eV, and in the perfect crystal by 0.69 eV, so the defect hardly binds it, and the energy and levels at a charge of +1 aren't counted. The hybrid ran only on its structures, so a level beside a charge of +1 isn't settled here either.", "As the Fermi level rises through the gap, the defect's charge seems to go from +1 to 0, then −1, then −2. (+1/0) isn't settled, and came out 1.39 eV above the valence-band top and 6.42 eV below the conduction-band bottom. (0/−1) lies 6.93 eV above the valence-band top and 0.88 eV below the conduction-band bottom. (−1/−2) lies 7.49 eV above the valence-band top and 0.32 eV below the conduction-band bottom.", "Counting from the valence-band top, the study from r²SCAN's energies, in HSE06's gap of 5.9 eV, has (+1/0) at 0.70 eV; (0/−1) at 5.41 eV; (−1/−2) at 5.89 eV. That puts (+1/0) 5.20 eV, (0/−1) 0.48 eV and (−1/−2) 0.00 eV below HSE06's conduction-band bottom. That study's energy at a charge of +1 isn't plain r²SCAN's, whose self-interaction tends to spread a carrier. The trapped hole's energy is taken from its orbital, as calculated in the same structure without that carrier. Not all of that study's levels are settled.", "At a charge of 0, it has 6 O at 2.50 to 2.58 Å, where Ca had 6 O at 2.32 Å. At a charge of −1, with one unpaired electron and 56% of the atoms' spin on three Ba, it has 6 O at 2.51 to 2.66 Å, where Ca had 6 O at 2.32 Å. At a charge of +1, with one unpaired electron and 93% of the atoms' spin on two O, it has 6 O at 2.49 to 2.60 Å, where Ca had 6 O at 2.32 Å. At a charge of −2, it has 6 O at 2.53 to 2.69 Å, where Ca had 6 O at 2.32 Å.", "At a charge of +1, DD-RSH-CAM leaves a force of 1.2 eV/Å, net of any in the perfect cell, on an atom, so that state might gain up to some tenths of an eV by relaxing. With self-interaction taken out, the study in r²SCAN traps a hole 0.70 eV from the valence-band top, at a charge of +1. Methods can differ by half an eV or more on such a carrier, even on one structure."]}, "run_times": {"this_property": ["Our DFT code, r²SCAN DFPT permittivity and Born charges with their ground state (11 atoms, 60 k-points, further k-points of its own for the field's response): 9 s on 16 vCPUs (AMD EPYC).", "Our DFT code, RPA@r²SCAN dielectric matrix at one q-point with its ground state (11 atoms, 4 k-points, 635 empty bands, 150 eV screening cutoff): 15 s on 16 vCPUs (AMD EPYC).", "Our DFT code, DD-RSH-CAM single point (11 atoms, 36 k-points): 24 s on 16 vCPUs (AMD EPYC).", "Our DFT code, r²SCAN single point (11 atoms, 60 k-points): 13 s on 4 vCPUs (AMD EPYC).", "Our DFT code, HSE06 single point (11 atoms, 36 k-points): 19 s on 16 vCPUs (AMD EPYC).", "Our DFT code, r²SCAN single point with band energies (11 atoms, 135 k-points, bands at 4 k-points): 17 s on 4 vCPUs (AMD EPYC).", "Our DFT code, r²SCAN DFPT Γ-point phonons, permittivity and Born charges with their ground state (11 atoms, 60 k-points, further k-points of its own for the field's response): 18 s on 16 vCPUs (AMD EPYC).", "pydefect, finite-size charge corrections, 22 runs: 2 to 6 s each on 4 vCPUs, summing to 68 s.", "Its runs, timed or not, include those on the perfect crystal, and the semilocal search for the defect's structures."]}}